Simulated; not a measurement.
{"formula": "Hf2Pd2AlSb", "space_group": "I-42d", "property": "core-level shift in X-ray photoemission", "of": {"line": "Sb 3d", "reference": "antimony, in space group 166"}, "method": {"name": "r²SCAN without spin–orbit coupling, with a core electron taken out of one atom in a supercell of 48 atoms, and the valence electrons relaxed (ΔSCF). Our own script subtracts the reference crystal's result", "program": "VASP 6.6.1, with our DFT code and pydefect 0.10.1 for a charged supercell's images", "known_error": "In our tests on 31 lines of mostly covalent crystals with a gap and no oxygen or halogen, it missed the measured shifts by 0.3 eV on average, usually too high, and by about 0.9 in diamond, AlN and ZnS, while in ionic oxides most shifts were about 1 eV too high."}, "notes": ["The hole leaves the supercell charged. The screening part includes a correction of +0.11 eV for its periodic images, with the electrons' permittivity of 17.9 to 18.2 that our DFT code gives in r²SCAN.", "Counted from the valence band's top, as the known error's measurements of such crystals are too, a shift tells as much of that top as of the atom's charge. Counted from the Fermi level, as most spectra are, the line would lie higher by up to that top's real distance from the conduction band. The top is r²SCAN's, whose error differs between kinds of state, so a small shift between two crystals with unlike tops may be the functional's.", "If the valence band's top is mainly of the p states of Sb, spin–orbit coupling would raise it, and the shift with it, by tenths of an eV.", "A positive shift is a higher binding energy than the reference's. The initial-state part is from the level's depth in the ground state, and the screening part is positive where the hole is screened less well than in the reference. Satellites, vibrations and surfaces are left out.", "The level's depth is from the crystal's own cell, and the screening part from two runs of the supercell with the same settings, with the hole and without. There the hole's atom is a species of its own, and the others may have softer PAW files.", "The reference was calculated at its measured structure.", "The remaining notes are on the crystal's structure and ground state.", "In an intermetallic compound, boride, carbide or silicide of a transition metal, the gap in r²SCAN can be too wide as well as too narrow."], "values": {"binding_energy_from_the_valence_band_top_eV": 527.96, "binding_energy_shift_eV": -0.24, "initial_state_part_eV": -0.62, "screening_part_eV": 0.38, "counted_from": "the valence band's top", "reference_counted_from": "the Fermi level"}, "structure": {"cell": {"a": 6.245, "c": 12.492}, "sites": [["Hf", "8c", 0, 0, 0.2449], ["Pd", "8d", 0.2425, 0.25, 0.125], ["Al", "4a", 0, 0, 0], ["Sb", "4b", 0, 0, 0.5]], "relaxed_in": "r²SCAN", "starting_structure": "a calculated one from the Open Quantum Materials Database"}, "ground_state": {"method": "r²SCAN", "program": "our DFT code", "energy_above_hull_meV_per_atom": 0, "magnetic_order": "none"}, "run_times": {"this_property": ["Our DFT code, r²SCAN DFPT permittivity and Born charges with their ground state (12 atoms, 147 k-points, further k-points of its own for the field's response): 78 s on 16 vCPUs (AMD EPYC).", "pydefect, image-charge correction: 1 s on 4 vCPUs (Intel Xeon).", "Its runs, timed or not, include those on its reference."]}}